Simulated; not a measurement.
{"formula": "CdSc2S4", "space_group": "Fd-3m", "property": "relaxed structure and ground state", "method": {"name": "vdW-DF2", "program": "VASP 6.6.1", "in_general": "The crystal is relaxed with density functional theory in VASP, a plane-wave PAW code, using vdW-DF2, a nonlocal van der Waals functional, with spin. DFT starts from a learned potential's guess (PET-MAD or PET-OMat) where that lies near the starting structure, and from the starting structure too where the guess goes far. A few collinear magnetic orders are tried wherever a moment survives, and the relaxation keeps the starting symmetry unless such an order lowers it. All this is at 0 K, for perfectly ordered crystals, without zero-point energy, spin–orbit coupling or a Hubbard U. VASP gives the energies, forces and stresses, and our own optimiser moves the atoms and the cell, with the stress corrected for the finite cutoff."}, "values": {"volume_Å3_per_atom": 23.89, "density_g_per_cm3": 3.28, "formation_energy_eV_per_atom": -1.729, "band_gap_eV": 1.02, "least_direct_gap_eV": 1.02, "magnetic_order": "none"}, "structure": {"origin_choice": 2, "cell": {"a": 11.019}, "sites": [["Cd", "8a", 0.125, 0.125, 0.125], ["Sc", "16d", 0.5, 0.5, 0.5], ["S", "32e", 0.2613, 0.2613, 0.2613]], "relaxed_in": "vdW-DF2", "starting_structure": "a calculated one from the Materials Project", "before_relaxation": {"space_group": "Fd-3m", "origin_choice": 2, "cell": {"a": 10.79}, "sites": [["Cd", "8a", 0.125, 0.125, 0.125], ["Sc", "16d", 0.5, 0.5, 0.5], ["S", "32e", 0.2603, 0.2603, 0.2603]]}}, "notes_on_the_results": {"notes": ["Relaxed CdSc₂S₄: space group Fd-3m, 14 atoms in the primitive cell, 23.89 Å³ per atom, 3.28 g/cm³", "Neighbours: Cd has 4 S at 2.60 Å [CdS₄ tetrahedron]. Sc has 6 S at 2.64 Å [ScS₆ octahedron, angles 84 to 96°]. S has 1 Cd at 2.60 Å and 3 Sc at 2.64 Å. The shortest Sc–Sc distance is 3.90 Å.", "Formation energy: −1.729 eV per atom, from hcp Cd (space group P6_3/mmc), hcp Sc (space group P6_3/mmc) and orthorhombic S₈ (space group Fddd).", "Magnetism: no moments survive from a start with parallel spins.", "Band gap (vdW-DF2): 1.02 eV, direct, at Γ."]}, "run_times": {"this_calculation": ["VASP, vdW-DF2 single point, 2 runs (14 atoms): 41 s (16 k-points, spin-polarised, light settings) and 74 s (4×4×4 k-mesh) on 16 vCPUs (AMD EPYC).", "The learned potential PET-OMat, finite-difference Hessian to precondition DFT's relaxation (14 atoms): 16 s on 4 vCPUs (AMD EPYC).", "VASP, vdW-DF2 relaxation (14 atoms, 16 k-points, 4 steps): 2.1 min on 16 vCPUs (AMD EPYC).", "VASP, vdW-DF2 single point with band energies (14 atoms, 3×3×3 k-mesh, bands at 22 k-points): 2.2 min on 16 vCPUs (AMD EPYC).", "Together these used 1.7 vCPU-hours."]}}